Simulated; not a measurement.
{"material": "amorphous Ti₁O₁.₇₁N₀.₁₉ on SiGe₃", "family": "amorphous insulators on silicon, germanium and other cubic channels", "design": {"channel": "SiGe3", "host": "Ti", "guest": null, "share": 0.1, "nitrogen": 0.1}, "what": "band alignment of amorphous Ti₁O₁.₇₁N₀.₁₉ and SiGe₃(001), as the mean of 10 stacks", "method": "A stack is periodic, with two abrupt interfaces on SiGe₃(001), and has no native oxide, interlayer or hydrogen. No fixed charge is added. The insulator has just enough extra anions to take the electrons of the faces' cut bonds. The channel is an unstrained, ordered cell of eight atoms, and not a random alloy. The insulator was melted and quenched between the faces by the learned potential PET-MAD, with every mass set to 25 u, under restraints that keep the channel whole, its back bonds free of anions, the anions apart and the film unpolarised. Then r²SCAN relaxed it for up to about eight steps at one k-point, with the channel's inner planes held, and lined up the two sides by the potentials at their atoms. The insulator's edges are medians over 6 cells of the glass alone, which PET-MAD quenched and r²SCAN relaxed. They are from PBE0 with 1/ε∞ of exact exchange, in one snapshot of PET-MAD's zero-point and 300 K vibrations. The channel's edges are HSE06's at r²SCAN's lattice, with the valence edge raised as spin–orbit coupling raises r²SCAN's. The code is our DFT code, but for the channel's lattice and spin–orbit shift and the glass's ε∞, which are VASP's. VASP is version 6.6.1, in our patched build r9 for the channel, and our patched build r10 for the permittivity. Stacks and cells of the glass are tested by their structures, with limits of our own, and those that fail are left out of the means. A stack fails if no chain of bonds leads through its insulator, if it holds a molecule of N₂, or if it partly crystallised. A cell of the glass fails for either of the last two reasons, and also counts as partly crystallised if neighbouring cations' bond-order vectors q₆ overlap by over 0.5 on average. One with a bond between two anions is also run in r²SCAN on 2×2×2 k-points, and fails unless it has a gap of at least 0.5 eV there. Any that fail several tests are counted under only one. The method's own check against measurements was made without these tests. In 4 of the 6 cells of the glass that count, the conduction edge passes over a different number of empty levels in the snapshot than at rest, so its shift with the vibrations is partly a change of level. PET-MAD gives forces in two ways, as the gradient of its energy and by a quicker direct prediction, which needn't agree with it. The glass alone was quenched with the gradient. The stacks, and the glasses in the method's own check against measurements, were quenched with the direct forces. On average, the middles of the stacks' films are 98% as dense as the glass. In 1 of the 10 stacks that count, the film has a bond between two anions. In 2 of the 10 stacks that count, the potential bends inside the channel as if that had lost electrons to the film. The optical permittivity is from r²SCAN in VASP.", "check_against_measurements": {"summary": "This method failed its check, against internal photoemission from one group on 12 channels and photoemission from seven groups on silicon. Between channels, a change in the insulator's conduction edge over the channel's valence edge was 0.68 eV off (root mean square), where 0.5 was allowed and predicting no change gives 0.70. A change of insulator was 0.69 eV off for electrons, against 0.64, and 0.87 for holes, against 0.92. Without silica, both were about twice as far off as predicting no change. Against internal photoemission, the conduction edges of insulators other than silica lay 0.5 eV too low on silicon, on average, and 0.5 eV too high on germanium. Barriers for holes were 0.7 eV too high on average, and Al₂O₃'s and HfO₂'s on silicon 0.9 to 2.3 eV too high. Nine of the alloy channels weren't compared, SiGe among them. The channel's gap, which the barrier for electrons subtracts, is unchecked, as are the density, the permittivity and the bonds.", "properties": {}}, "caveats": ["The potential feels no long-range field, and it sets where the ions near the interface end up, and so the interface's dipole. Melting eight pairs again in r²SCAN moved their mean barriers by up to 0.7 eV, and the standard errors leave that out.", "A stack has a gap if r²SCAN gives it over 0.3 eV at its one k-point. The others are averaged in, and the mean is unsound if they are the majority.", "By our own rule, a cell is partly crystallised if its cations' strongest Bragg peak is over half a perfect crystal's. Glassy ones have 0.15 to 0.4 of it, and some lie between.", "The hybrid's gaps of these glasses can miss those of real films by about 2 eV either way. Silica's is 9.9 eV against a measured 8.9 (Afanas'ev and Stesmans, 2000)."], "percent_of_stacks_with_a_gap": 90.0, "channel_gap_ev": 0.817, "values": {"electron_barrier_ev": 0.751, "hole_barrier_ev": 2.577, "insulator_gap_ev": 4.145, "density_g_cm3": 3.338, "optical_permittivity": 4.99}, "standard_errors_of_sampling": {"electron_barrier_ev": 0.097, "hole_barrier_ev": 0.123, "insulator_gap_ev": 0.083, "density_g_cm3": 0.057, "optical_permittivity": 0.105}, "standard_deviation_between_stacks_ev": 0.286, "with_the_glass_edges_from": {"r2scan": {"electron_barrier_ev": 0.104, "hole_barrier_ev": 1.978}, "hse06": {"electron_barrier_ev": 0.604, "hole_barrier_ev": 2.485}, "dielectric_dependent_pbe0_at_rest": {"electron_barrier_ev": 0.8, "hole_barrier_ev": 2.612}}, "tests_of_the_structures": {"stacks": {"calculated": 10, "passed": 10}, "cells_of_the_glass": {"calculated": 6, "passed": 6}}, "definitions": "The barrier for holes is the channel's valence edge less the insulator's, and that for electrons is the insulator's conduction edge less the channel's. By our own rule, the glass's valence edge passes over one filled level for every 20 anions, which in oxides usually puts it 0.2 to 0.7 eV under the highest, and with nitrogen can put it further. Its conduction edge passes over up to as many empty levels that are spread over fewer than ten atoms.", "run_times": ["r²SCAN and HSE06 on the channel's crystal in our DFT code (8 atoms): 227 s on 16 vCPUs (AMD EPYC).", "melt and quench of the insulator on the channel with PET-MAD, 10 runs (231 atoms): 1,015 to 1,447 s each on 16 vCPUs (AMD EPYC).", "r²SCAN relaxation of the stack in our DFT code, 10 runs (231 atoms): 223 to 638 s each on 16 vCPUs (AMD EPYC, Intel Xeon).", "melt, quench and vibrations of the glass with PET-MAD, on its energy's gradient, 6 runs (105 atoms): 2,239 to 2,509 s each on 4 vCPUs (AMD EPYC).", "r²SCAN relaxation of the glass in our DFT code, 6 runs (105 atoms): 143 to 423 s each on 16 vCPUs (AMD EPYC).", "levels of the glass in our DFT code, once with HSE06 and twice with dielectric-dependent PBE0, 6 runs (105 atoms): 266 to 446 s each on 16 vCPUs (AMD EPYC, Intel Xeon)."]}